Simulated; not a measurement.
{"formula": "Pa2N2Po", "space_group": "I4/mmm", "property": "orbital make-up of the electronic states", "method": {"name": "r²SCAN, with Löwdin's projections of the states", "program": "our DFT code", "known_error": "In our tests on 61 crystals, our DFT code and VASP agreed within 0.05 eV on a centre and 1 point on a share nine times in ten, but another choice of orbitals often changes a share by 10 to 60% of itself, and typically moves a centre by 0.1 eV, or by 0.3 for an early metal's d and 0.7 for a metal's p."}, "notes": ["Our DFT code projects the states on free atoms' orbitals, made orthogonal by Löwdin's method, and our own script averages over energy, so counts and shares are approximate.", "A shell's centre is the mean energy of the middle 80% of its filled states, over all its element's atoms, and its marks are the means around their 10% and 90% points. Its count includes its share of the bonds, so a formally empty shell has one too.", "What a shell has below the lowest energy that is counted, as in the 2s bands of N, O and F, is left out, so its count can be short.", "Energies are from the Fermi level, and states are counted down to −12 eV. A shell may have gaps between its marks, so its centre is a mean and needn't be a level. Weight in a distant band can pull a mark far out, and the centre too.", "In reality the 5f states of Pa are much changed by spin–orbit coupling and by correlation, which are left out, so their figures are only a rough guide.", "Densities of states are of both spins, and are converged to about 5%, except beside narrow peaks and in dips. Those at the Fermi level are averaged over about 0.1 eV, so beside a steep edge they take in its tail.", "The rest of the states lies in shells that aren't named, such as most elements' outer s, or in no orbital, as between the atoms. Most metals' empty p shells aren't projected on, so their neighbours' counts and shares take in part of that weight.", "The d shell of Pa is wide enough to take in part of the neighbours' states, so its weight in the filled states and at the Fermi level can be too high.", "These states are calculated without spin–orbit coupling, which would split Po 6p.", "The remaining notes are on the crystal's structure and ground state.", "Nearly all the compounds of Po from which the hull is built are copies of like elements' compounds, so a missing competing phase is likelier than usual.", "Few compounds of Pa have been made, so a missing competing phase is likelier than usual.", "A partly filled 5f shell has several states in r²SCAN, and a calculation can end in one that is up to 0.1 eV per atom above the lowest, with another gap and another ranking of the magnetic orders. In our tests, r²SCAN's volumes for metals with moments on uranium, plutonium or americium ran from 6% too small to 15% too large.", "The ground state's moments on protactinium are the spins alone, without the orbital moments that spin–orbit coupling brings. The real moments on protactinium, and their order, may be quite different, and in many such metals they vanish.", "DFT can miss strong correlation in the 5f bands of protactinium, so the real states at the Fermi level may be quite different.", "r²SCAN can give a metal moments that are too large, or that the real one lacks, and can choose the wrong order."], "caution": "The crystal's structure or ground state is in some doubt; see the notes after the results.", "values": {"filled_shells": {"Pa 6d": {"electrons_per_atom": 1.9, "centre_eV": -4.57, "lower_mark_eV": -5.8, "upper_mark_eV": -1.6}, "Pa 5f": {"electrons_per_atom": 1.7, "centre_eV": -2.05, "lower_mark_eV": -4.8, "upper_mark_eV": -0.1}, "N 2p": {"electrons_per_atom": 3.7, "centre_eV": -4.5, "lower_mark_eV": -5.7, "upper_mark_eV": -3.0}, "Po 6p": {"electrons_per_atom": 4.2, "centre_eV": -3.52, "lower_mark_eV": -5.4, "upper_mark_eV": -2.2}}, "states_at_the_fermi_level_per_eV_per_atom": 0.83, "mean_states_per_eV_per_atom_in_ranges_from_the_fermi_level": {"−1.5 to 0 eV": 0.27, "−0.3 to 0 eV": 0.61, "0 to 0.3 eV": 1.12, "0 to 1.5 eV": 2.43}, "shares_at_the_fermi_level_percent": {"Pa 5f": 88, "Pa 6d": 9, "Po 6p": 1, "N 2p": 1, "the rest": 2}, "states_at_the_fermi_level_per_eV_per_atom_of_its_element": {"Pa 6d": 0.18, "Pa 5f": 1.83, "N 2p": 0.014, "Po 6p": 0.034}}, "structure": {"cell": {"a": 3.984, "c": 12.865}, "sites": [["Pa", "4e", 0, 0, 0.34], ["N", "4d", 0, 0.5, 0.25], ["Po", "2a", 0, 0, 0]], "relaxed_in": "r²SCAN", "starting_structure": "a calculated one, made by putting other elements into a structure from the Materials Project or the Crystallography Open Database, with its cell estimated from like compounds, by learned potentials and a fit to DFT's volumes"}, "ground_state": {"method": "r²SCAN", "program": "our DFT code", "energy_above_hull_meV_per_atom": 0, "magnetic_order": "ferromagnetic", "kind_of_order_is_decided_in_this_method": false}, "notes_on_the_results": {"notes": ["Within 1.5 eV of the Fermi level the density of states, per eV and atom and averaged over about 0.1 eV, is highest (3.82) at +1.05 eV. Unaveraged, it is under 0.002, as in a gap or a very light band, from about −1.48 to −1.03 eV.", "The remaining notes are on the crystal's structure and ground state.", "The magnetic order is undecided, since the lowest states are too close to rank with confidence.", "Spin–orbit coupling takes the ground state's density of states at the Fermi level from 0.83 to 1.10 per eV per atom. So large a change may come from a sharp peak, and is then unreliable."]}, "run_times": {"this_property": ["Our DFT code, r²SCAN single point with density of states (5 atoms, 9×9×9 k-mesh, 17×17×17 k-mesh for the density of states, spin-polarised): 40 s on 16 vCPUs (Intel Xeon)."]}}